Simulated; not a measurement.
{"formula": "Cu3O2(SeO4)", "space_group": "Cmcm", "property": "orbital make-up of the electronic states", "method": {"name": "r²SCAN+U (U = 3 eV on Cu), with Löwdin's projections of the states", "program": "our DFT code", "known_error": "In our tests on eleven compounds of Cr to Ni, VASP's U, which acts on other orbitals than our DFT code's, gave the d states 1 to 9 points more of the valence edge, in one made the lowest empty state another band's, and moved the d states' centre up by up to 0.4 eV and the anion's p down by up to 0.6 in the five where those were compared, while another choice of orbitals often changes a share by 10 to 60% of itself."}, "notes": ["Our DFT code projects the states on free atoms' orbitals, made orthogonal by Löwdin's method, and our own script averages over energy, so counts and shares are approximate.", "A shell's centre is the mean energy of the middle 80% of its filled states, over all its element's atoms, and its marks are the means around their 10% and 90% points. Its count includes its share of the bonds, so a formally empty shell has one too.", "What a shell has below the lowest energy that is counted, as in the 2s bands of N, O and F, is left out, so its count can be short.", "Energies are from the valence-band top, and states are counted down to −12 eV. A shell may have gaps between its marks, so its centre is a mean and needn't be a level. Weight in a distant band can pull a mark far out, and the centre too.", "The U lowers the filled states of the shell that it acts on and raises the empty ones, so these figures depend on its size.", "The shares of the highest filled and the lowest empty state are means over any states that are degenerate with them. Those within 0.3 eV can differ, since a flatter band nearby can outweigh that state.", "The rest of the states lies in shells that aren't named, such as most elements' outer s, or in no orbital, as between the atoms. Most metals' empty p shells aren't projected on, so their neighbours' counts and shares take in part of that weight.", "These states are calculated without spin–orbit coupling, which would split Se 4p.", "The remaining notes are on the crystal's structure and ground state.", "In our tests on ten oxides and oxychlorides of divalent Cu, the gap in r²SCAN with a U missed measured ones by 0.4 eV on average, and was from 1.0 too narrow to 0.4 too wide.", "r²SCAN+U can choose the wrong magnetic order, or give one to a crystal that really has none."], "caution": "The crystal's structure or ground state is in some doubt; see the notes after the results.", "structure": {"cell": {"a": 7.784, "b": 12.485, "c": 5.257}, "sites": [["Cu", "4c", 0, 0.0279, 0.25], ["Cu", "8g", 0.1913, 0.4227, 0.25], ["Se", "4c", 0, 0.7006, 0.25], ["O", "8e", 0.1756, 0, 0], ["O", "8f", 0, 0.383, 0.0044], ["O", "8g", 0.1771, 0.7675, 0.25]], "relaxed_in": "r²SCAN+U (U = 3 eV on Cu)", "starting_structure": "a calculated one from the Alexandria database"}, "values": {"filled_shells": {"Cu 3d": {"electrons_per_atom": 9.2, "centre_eV": -3.63, "lower_mark_eV": -5.9, "upper_mark_eV": -1.7}, "Se 4p": {"electrons_per_atom": 1.4, "centre_eV": -6.78, "lower_mark_eV": -8.0, "upper_mark_eV": -3.4}, "O 2p": {"electrons_per_atom": 5.0, "centre_eV": -3.64, "lower_mark_eV": -7.2, "upper_mark_eV": -1.3}}, "shares_within_0.3_eV_of_the_valence_band_top_percent": {"O 2p": 67, "Cu 3d": 29, "the rest": 3}, "shares_within_0.3_eV_of_the_conduction_band_bottom_percent": {"Cu 3d": 69, "O 2p": 22, "Se 4p": 1, "the rest": 8}, "shares_of_the_highest_filled_state_percent": {"O 2p": 71, "Cu 3d": 27, "the rest": 2}, "shares_of_the_lowest_empty_state_percent": {"Cu 3d": 71, "O 2p": 18, "Se 4p": 1, "the rest": 9}}, "ground_state": {"method": "r²SCAN+U", "program": "our DFT code", "energy_above_hull_meV_per_atom": 62, "magnetic_order": "antiferromagnetic"}, "notes_on_the_results": {"notes": ["The remaining notes are on the crystal's structure and ground state.", "The crystal's relaxation moved far from the starting structure.", "The crystal's relaxation began in space group Cmc2_1 with 20 atoms in the primitive cell, and ended within 0.03 Å of the higher symmetry of space group Cmcm.", "The electrons with a U may settle in several states, and this is the lowest that a search found in this cell."]}, "run_times": {"this_property": ["Our DFT code, r²SCAN+U single point with density of states (40 atoms, 60 k-points, 440-point k-mesh for the density of states, spin-polarised): 10 min on 16 vCPUs (Intel Xeon)."]}}